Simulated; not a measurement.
{"formula": "Ba2CaV2O8", "space_group": "R-3m", "property": "spin–orbit splittings at the band edges", "method": {"name": "r²SCAN with spin–orbit coupling", "program": "dft", "known_error": "In our tests on 11 semiconductors with no atom heavier than tellurium, r²SCAN's split-off energies were typically 5% under the measured ones (in Carrier and Wei, arXiv:cond-mat/0403409), while its gaps are usually too narrow, and its spin splittings have had only one test against measurement (Sakano et al., arXiv:1205.3005)."}, "notes": ["The bands, and so the gap, were made self-consistent with spin–orbit coupling, with no atom moved.", "The crystal has an inversion, which with time reversal keeps every level twofold, so no band's spins are split.", "Coordinates of k are in the reciprocal axes of the conventional cell.", "The remaining notes are on the crystal's structure and ground state.", "In our tests on thirteen oxides of pentavalent V, the gap in r²SCAN was from 13% narrower than the measured one to 30% wider, and more often wider."], "values": {"r²SCAN_gap_without_the_coupling_eV": 4.2, "r²SCAN_gap_with_the_coupling_eV": 4.19, "valence_top_at": "zone-boundary point k = (0, 0, 1.5)", "conduction_bottom_at": "zone-boundary point k = (0.5, 0, 0.5)", "valence_spin_splitting_meV": 0, "valence_spin_splitting_coefficient_α_eV_Å": 0, "conduction_spin_splitting_meV": 0, "conduction_spin_splitting_coefficient_α_eV_Å": 0}, "structure": {"cell": {"a": 5.711, "c": 20.779}, "sites": [["Ba", "6c", 0, 0, 0.2014], ["Ca", "3a", 0, 0, 0], ["V", "6c", 0, 0, 0.4006], ["O", "6c", 0, 0, 0.3203], ["O", "18h", 0.1685, 0.8315, 0.0939]], "relaxed_in": "r²SCAN", "starting_structure": "a calculated one from the Open Quantum Materials Database"}, "ground_state": {"method": "r²SCAN", "program": "dft", "energy_above_hull_meV_per_atom": 54, "magnetic_order": "none"}, "notes_on_the_results": {"notes": ["Without the coupling, neither edge is a threefold level that lies clear of the other bands, so no split-off energy is given."]}, "run_times": {"this_property": ["r²SCAN+SOC single point with band energies (13 atoms, 4×4×4 k-mesh, with a search for the band edges over many further k-points): 11 s on 16 vCPUs (AMD EPYC)."]}}